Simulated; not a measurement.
{"formula": "C12H16O7", "space_group": "P-1", "property": "electric field gradients and quadrupole couplings", "method": {"name": "r²SCAN+rVV10", "program": "dft", "known_error": "In our tests on 74 crystals, 83 quadrupole couplings of various elements lay typically 10% from the measured ones, and within 25% four times in five, though small ones can be far off."}, "notes": ["The gradients are for atoms at rest. Vzz is the tensor's principal value of largest size. A coupling is the size of eQVzz/h, for the isotope's tabulated quadrupole moment Q (Stone, IAEA, INDC(NDS)-0833, 2021). A site's number counts its element's sites in the structure's order.", "Our tests had no ²H. Where water or a CH₃, NH₃ or NH₄ group turns, a measured coupling is an average, and can be far smaller.", "The remaining notes are on the crystal's structure and ground state.", "In a crystal of molecules, the gap in r²SCAN+rVV10 was typically 35 to 45% narrower than by G₀W₀ in our tests."], "caution": "Some of these results are doubtful; see the notes after them.", "values": {"sites": {"C1": {"Vzz_1e21_V_per_m2": -4.33, "asymmetry": 0.95}, "C2": {"Vzz_1e21_V_per_m2": 3.17, "asymmetry": 0.48}, "C3": {"Vzz_1e21_V_per_m2": 1.17, "asymmetry": 0.99}, "C4": {"Vzz_1e21_V_per_m2": 2.96, "asymmetry": 0.08}, "C5": {"Vzz_1e21_V_per_m2": 3.15, "asymmetry": 0.91}, "C6": {"Vzz_1e21_V_per_m2": 3.26, "asymmetry": 0.98}, "C7": {"Vzz_1e21_V_per_m2": 0.88, "asymmetry": 0.03}, "C8": {"Vzz_1e21_V_per_m2": 5.42, "asymmetry": 0.04}, "C9": {"Vzz_1e21_V_per_m2": 0.93, "asymmetry": 0.99}, "C10": {"Vzz_1e21_V_per_m2": 5.25, "asymmetry": 0.06}, "C11": {"Vzz_1e21_V_per_m2": 5.2, "asymmetry": 0.2}, "C12": {"Vzz_1e21_V_per_m2": 0.84, "asymmetry": 0.47}, "H1": {"Vzz_1e21_V_per_m2": 2.53, "asymmetry": 0.04, "isotope": "2H", "quadrupole_coupling_size_MHz": 0.175, "highest_NQR_line_MHz": 0.133}, "H2": {"Vzz_1e21_V_per_m2": 2.71, "asymmetry": 0.04, "isotope": "2H", "quadrupole_coupling_size_MHz": 0.187, "highest_NQR_line_MHz": 0.142}, "H3": {"Vzz_1e21_V_per_m2": 2.68, "asymmetry": 0.04, "isotope": "2H", "quadrupole_coupling_size_MHz": 0.185, "highest_NQR_line_MHz": 0.141}, "H4": {"Vzz_1e21_V_per_m2": 2.68, "asymmetry": 0.08, "isotope": "2H", "quadrupole_coupling_size_MHz": 0.185, "highest_NQR_line_MHz": 0.143}, "H5": {"Vzz_1e21_V_per_m2": 2.83, "asymmetry": 0.04, "isotope": "2H", "quadrupole_coupling_size_MHz": 0.195, "highest_NQR_line_MHz": 0.148}, "H6": {"Vzz_1e21_V_per_m2": 2.78, "asymmetry": 0.1, "isotope": "2H", "quadrupole_coupling_size_MHz": 0.192, "highest_NQR_line_MHz": 0.149}, "H7": {"Vzz_1e21_V_per_m2": 2.78, "asymmetry": 0.04, "isotope": "2H", "quadrupole_coupling_size_MHz": 0.192, "highest_NQR_line_MHz": 0.146}, "H8": {"Vzz_1e21_V_per_m2": 2.67, "asymmetry": 0.1, "isotope": "2H", "quadrupole_coupling_size_MHz": 0.185, "highest_NQR_line_MHz": 0.143}, "H9": {"Vzz_1e21_V_per_m2": 2.81, "asymmetry": 0.04, "isotope": "2H", "quadrupole_coupling_size_MHz": 0.194, "highest_NQR_line_MHz": 0.147}, "H10": {"Vzz_1e21_V_per_m2": 2.69, "asymmetry": 0.03, "isotope": "2H", "quadrupole_coupling_size_MHz": 0.186, "highest_NQR_line_MHz": 0.141}, "H11": {"Vzz_1e21_V_per_m2": 2.85, "asymmetry": 0.05, "isotope": "2H", "quadrupole_coupling_size_MHz": 0.197, "highest_NQR_line_MHz": 0.15}, "H12": {"Vzz_1e21_V_per_m2": 2.66, "asymmetry": 0.04, "isotope": "2H", "quadrupole_coupling_size_MHz": 0.184, "highest_NQR_line_MHz": 0.14}, "H13": {"Vzz_1e21_V_per_m2": 2.7, "asymmetry": 0.06, "isotope": "2H", "quadrupole_coupling_size_MHz": 0.187, "highest_NQR_line_MHz": 0.143}, "H14": {"Vzz_1e21_V_per_m2": 2.76, "asymmetry": 0.1, "isotope": "2H", "quadrupole_coupling_size_MHz": 0.191, "highest_NQR_line_MHz": 0.148}, "H15": {"Vzz_1e21_V_per_m2": 2.86, "asymmetry": 0.03, "isotope": "2H", "quadrupole_coupling_size_MHz": 0.197, "highest_NQR_line_MHz": 0.15}, "H16": {"Vzz_1e21_V_per_m2": 2.78, "asymmetry": 0.04, "isotope": "2H", "quadrupole_coupling_size_MHz": 0.192, "highest_NQR_line_MHz": 0.146}, "O1": {"Vzz_1e21_V_per_m2": -19.6, "asymmetry": 0.93, "Vzz_axis": "at 89° to its shortest bond (to C)", "isotope": "17O", "quadrupole_coupling_size_MHz": 12.1, "highest_NQR_line_MHz": 3.24}, "O2": {"Vzz_1e21_V_per_m2": -18.6, "asymmetry": 0.82, "Vzz_axis": "at 89° to its shortest bond (to C)", "isotope": "17O", "quadrupole_coupling_size_MHz": 11.5, "highest_NQR_line_MHz": 3.14}, "O3": {"Vzz_1e21_V_per_m2": -15.0, "asymmetry": 0.07, "Vzz_axis": "at 90° to its shortest bond (to C)", "isotope": "17O", "quadrupole_coupling_size_MHz": 9.28, "highest_NQR_line_MHz": 2.78}, "O4": {"Vzz_1e21_V_per_m2": 14.9, "asymmetry": 0.3, "Vzz_axis": "at 33° to its shortest bond (to C)", "isotope": "17O", "quadrupole_coupling_size_MHz": 9.21, "highest_NQR_line_MHz": 2.71}, "O5": {"Vzz_1e21_V_per_m2": 14.6, "asymmetry": 0.39, "Vzz_axis": "at 33° to its shortest bond (to C)", "isotope": "17O", "quadrupole_coupling_size_MHz": 9.07, "highest_NQR_line_MHz": 2.65}, "O6": {"Vzz_1e21_V_per_m2": -14.8, "asymmetry": 0.07, "Vzz_axis": "at 89° to its shortest bond (to C)", "isotope": "17O", "quadrupole_coupling_size_MHz": 9.16, "highest_NQR_line_MHz": 2.75}, "O7": {"Vzz_1e21_V_per_m2": -17.9, "asymmetry": 0.36, "Vzz_axis": "at 89° to its shortest bond (to C)", "isotope": "17O", "quadrupole_coupling_size_MHz": 11.1, "highest_NQR_line_MHz": 3.25}}}, "structure": {"cell": {"a": 8.037, "b": 8.669, "c": 10.052, "alpha": 69.32, "beta": 77.13, "gamma": 68.93}, "sites": [["C", "2i", 0.048, 0.2214, 0.0566], ["C", "2i", 0.0502, 0.9236, 0.712], ["C", "2i", 0.0866, 0.7138, 0.0501], ["C", "2i", 0.1422, 0.7251, 0.753], ["C", "2i", 0.1816, 0.647, 0.6321], ["C", "2i", 0.1785, 0.0311, 0.6492], ["C", "2i", 0.2369, 0.2108, 0.9901], ["C", "2i", 0.2683, 0.2313, 0.4414], ["C", "2i", 0.2767, 0.6987, 0.9736], ["C", "2i", 0.3109, 0.6748, 0.3931], ["C", "2i", 0.3106, 0.6674, 0.8307], ["C", "2i", 0.4196, 0.7804, 0.2835], ["H", "2i", 0.0455, 0.041, 0.364], ["H", "2i", 0.0495, 0.8031, 0.1133], ["H", "2i", 0.077, 0.5882, 0.1216], ["H", "2i", 0.1854, 0.6898, 0.3574], ["H", "2i", 0.2388, 0.3366, 0.9145], ["H", "2i", 0.2296, 0.2938, 0.3336], ["H", "2i", 0.2844, 0.1167, 0.9306], ["H", "2i", 0.248, 0.3269, 0.4951], ["H", "2i", 0.3247, 0.1738, 0.0722], ["H", "2i", 0.3035, 0.8221, 0.9474], ["H", "2i", 0.3482, 0.9186, 0.2617], ["H", "2i", 0.3782, 0.5993, 0.0405], ["H", "2i", 0.3855, 0.5371, 0.4253], ["H", "2i", 0.407, 0.1479, 0.4402], ["H", "2i", 0.4434, 0.7481, 0.1841], ["H", "2i", 0.4513, 0.2457, 0.6817], ["O", "2i", 0.0396, 0.0535, 0.1551], ["O", "2i", 0.0073, 0.6675, 0.8548], ["O", "2i", 0.1444, 0.5204, 0.6412], ["O", "2i", 0.1493, 0.1277, 0.5153], ["O", "2i", 0.2647, 0.7362, 0.5183], ["O", "2i", 0.2924, 0.0279, 0.7118], ["O", "2i", 0.4582, 0.6008, 0.7776]], "relaxed_in": "r²SCAN+rVV10", "starting_structure": "a measured one from the Crystallography Open Database"}, "ground_state": {"method": "r²SCAN+rVV10", "program": "dft", "energy_above_hull_meV_per_atom": 227, "magnetic_order": "none"}, "notes_on_the_results": {"notes": ["By Löwdin's projections, O1's p orbital along the axis of Vzz holds 1.89 electrons, and the two across it 1.42 each on average; O2's p orbital along the axis of Vzz holds 1.87 electrons, and the two across it 1.42 each on average; O7's p orbital along the axis of Vzz holds 1.84 electrons, and the two across it 1.43 each on average. These counts move charge from anions to cations, so they compare only between sites with like neighbours, and to about 0.03 electron. In our tests such counts followed large changes of a gradient, but not always those of about 10%.", "Where the asymmetry is near 1, Vzz's sign and axis say little.", "The remaining notes are on the crystal's structure and ground state.", "Its volume ends 11% smaller than in the measured structure from which it began. The calculation leaves out thermal and zero-point expansion."]}, "run_times": {"this_property": ["r²SCAN+rVV10 single point with electric field gradients (70 atoms, 80 k-points): 39 s on 16 vCPUs (Intel Xeon).", "r²SCAN+rVV10 single point (70 atoms, 80 k-points): 72 s on 16 vCPUs (Intel Xeon).", "Together these used 30 vCPU-minutes."]}}